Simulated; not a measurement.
{"formula": "Cu2InAlSe4", "space_group": "I-4", "property": "point defect", "of": {"defect": "Mg on In's site"}, "method": {"name": "r²SCAN supercell at one k-point, searched from several starting structures in PBEsol, corrected for its size, and set against HSE06's band edges", "program": "VASP 6.6.1, with our DFT code for the band edges and the permittivity, and pydefect 0.10.1 for the correction", "known_error": "Twenty-four acceptors' levels were 0.26 eV from measured ones on average, and mostly too deep; formation energies were 0.5 eV off for Schottky and Frenkel pairs, nearly all in halides, and a like calculation of neutral oxygen vacancies was 0.8 eV off."}, "notes": ["Charges from +1 to −1 were calculated, in a supercell of 48 atoms whose images lie 10.7 Å apart. There, at one mean-value k-point, away from Γ, VASP relaxed eight defect structures with PBEsol, and then, with r²SCAN, the best at each charge that the defect held. A relaxation stops, often at its first step in the second functional, once it is predicted to gain under 4 meV more in the first or 8 meV in the second, and that gain is counted. One that runs out of steps may have up to 50 meV left. The size correction (after Kumagai and Oba) uses a static permittivity of 10.8 to 11.3 by axis.", "Only the nearest neighbours are listed, so longer bonds may be left out.", "The remaining notes are on the crystal's structure and ground state.", "r²SCAN puts Cu's and Ag's filled d levels too high, so such a compound's gap is typically 0.6 to 1.1 eV too narrow, and can close."], "values": {"host_band_gap_eV": 1.47, "stable_charges": [0, -1], "transition_levels": [{"charges": "0/-1", "above_valence_band_eV": 0.08, "below_conduction_band_eV": 1.39, "kind": "shallow acceptor"}], "formation_energy_with_fermi_level_at_valence_band_top_eV": {"0": 0.78, "-1": 0.86}, "formation_energy_with_fermi_level_in_mid_gap_eV": 0.13, "growth_for_these_energies": {"favours_the_defect": "most", "chemical_potentials_from_elements_at_0_K_eV": {"Mg": -2.49, "In": -1.32}, "in_equilibrium_with": ["solid CuInSe₂ from the Materials Project", "solid MgSe from the Materials Project", "solid Cu₂InSe₃ from OQMD"]}}, "structure": {"cell": {"a": 5.697, "c": 11.364}, "sites": [["Cu", "2a", 0, 0, 0], ["Cu", "2c", 0, 0.5, 0.25], ["In", "2b", 0, 0, 0.5], ["Al", "2d", 0, 0.5, 0.75], ["Se", "8g", 0.2337, 0.2368, 0.8681]], "relaxed_in": "r²SCAN", "starting_structure": "a calculated one from the Materials Project"}, "ground_state": {"method": "r²SCAN", "program": "our DFT code", "energy_above_hull_meV_per_atom": 4, "magnetic_order": "none"}, "notes_on_the_results": {"notes": ["Aligned by the mean electrostatic potential, HSE06's valence-band top lies 0.64 eV below r²SCAN's, and its conduction-band bottom 0.13 eV above r²SCAN's, whose gap is 0.70 eV with the supercell's settings. Unless it is said below, a deep level stays put while those edges move, so its depth changes by that edge's shift.", "The level (0/−1) is shallow: no deeper state of its hole was found by a search that began in PBEsol, and a hydrogen-like model with a calculated band mass of 0.69 free-electron masses binds it by roughly 0.078 eV.", "At a charge of −1, it has 4 Se at 2.54 Å, where In had 4 Se at 2.61 Å.", "These energies put the crystal 4 meV per atom above its competing phases of other formulas, which is within the functional's error, so it is taken as level with them, which narrows the chemical potentials' range or fixes them.", "With the Fermi level less than 0.61 eV below the conduction-band bottom its energy is below zero, so it would form until it had pushed the Fermi level back."]}, "run_times": {"this_property": ["Our DFT code, r²SCAN single point (8 atoms, 4×4×4 k-mesh): 9 s on 4 vCPUs (Intel Xeon Platinum 8488C).", "Our DFT code, HSE06 single point (8 atoms, 75 k-points): 30 s on 16 vCPUs (Intel Xeon).", "Our DFT code, r²SCAN single point with band energies (8 atoms, 5×5×5 k-mesh, bands at 4 k-points): 11 s on 4 vCPUs (Intel Xeon 6975P-C).", "Our DFT code, r²SCAN DFPT Γ-point phonons, permittivity and Born charges with their ground state (8 atoms, 200 k-points, further k-points of its own for the field's response): 2.2 min on 16 vCPUs (AMD EPYC).", "pydefect, finite-size charge corrections, 7 runs: 2 s each on 4 vCPUs (AMD EPYC), summing to 14 s.", "Its runs, timed or not, include those on the perfect crystal, and any on an element, but not those behind its hull of competing phases."]}}